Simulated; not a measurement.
{"formula": "Nb6IrGa", "space_group": "Pm-3", "property": "Mössbauer parameters", "of": {"nucleus": "193Ir"}, "method": {"name": "r²SCAN", "program": "dft", "known_error": "In our tests its isomer shifts missed 7 measured ones by 0.12 mm/s on average, of a range of 2.5, but none was in an alloy."}, "notes": ["The parameters are for atoms at rest. They are calculated with harder PAW data than usual. Velocities are for the γ ray of 73 keV.", "The isomer shift is against Ir metal, from the density at the nucleus by a straight line that is fitted to the measured shifts of 7 sites. So few sites make the known error itself unsure, and five of them are complex ions, which we calculated in salts of our own choice.", "The values leave out spin–orbit coupling."], "structure": {"cell": {"a": 5.152}, "sites": [["Nb", "6f", 0.2455, 0, 0.5], ["Ir", "1a", 0, 0, 0], ["Ga", "1b", 0.5, 0.5, 0.5]], "relaxed_in": "r²SCAN", "starting_structure": "a calculated one, made by putting other elements into a structure from the Materials Project or the Crystallography Open Database and relaxing it with the learned potential PET-OMat"}, "values": {"sites": {"Ir": {"isomer_shift_mm_per_s": 1.75, "quadrupole_splitting_mm_per_s": 0}}}, "ground_state": {"method": "r²SCAN", "program": "dft", "energy_above_hull_meV_per_atom": 6, "magnetic_order": "none"}, "notes_on_the_results": {"notes": ["By Löwdin's projections, Ir's d orbitals hold 7.77 electrons. These counts move charge from anions to cations, so they compare only between sites with like neighbours, and to about 0.03 electron."]}, "run_times": {"this_property": ["r²SCAN single point with electric field gradients (8 atoms, 2,662 k-points, 800 eV cutoff): 20 s on 16 vCPUs (AMD EPYC).", "r²SCAN single point with electric field gradients (8 atoms, 1,372 k-points, 800 eV cutoff): 33 s on 4 vCPUs (AMD EPYC).", "r²SCAN single point (8 atoms, 686 k-points): 12 s on 4 vCPUs (AMD EPYC).", "Together these used 8.3 vCPU-minutes."]}}